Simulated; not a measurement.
{"formula": "BiCu2O2(PO4)", "space_group": "Pnma", "property": "electric field gradients and quadrupole couplings", "method": {"name": "r²SCAN+U (U = 3 eV on Cu)", "program": "dft", "known_error": "In our tests on 74 crystals, none a known magnet or with a U, 83 quadrupole couplings lay typically 10% from the measured ones, but small ones can be far off, and in four salts with nearly degenerate d orbitals Fe's Mössbauer splittings were mostly 1.6 to 3 times too large."}, "notes": ["The gradients are for atoms at rest. Vzz is the tensor's principal value of largest size. A coupling is the size of eQVzz/h, for the isotope's tabulated quadrupole moment Q (Stone, IAEA, INDC(NDS)-0833, 2021, and for Bi arXiv:2503.19488). A site's number counts its element's sites in the structure's order. The gradients are calculated with harder PAW data than usual, which can change the gradients at elements other than Bi by about a tenth.", "Spin–orbit coupling is left out, which can move the gradients at and beside Bi. In our tests it moved some heavy elements' by next to nothing, and Bi's in Bi₂Se₃ by over half.", "The remaining notes are on the crystal's structure and ground state.", "In our tests on ten oxides and oxychlorides of divalent Cu, the gap in r²SCAN with a U missed measured ones by 0.4 eV on average, and was from 1.0 too narrow to 0.4 too wide.", "r²SCAN+U can choose the wrong magnetic order, or give one to a crystal that really has none.", "Where Cu is beyond divalent, the gap and the moments can be false: r²SCAN with a U gave both to LaCuO₃, whose films are paramagnetic metals (Wang et al., arXiv:2504.07369, 2025)."], "caution": "The crystal's structure or ground state is in some doubt; see the notes after the results.", "values": {"sites": {"Bi": {"Vzz_1e21_V_per_m2": -48.9, "asymmetry": 0.17, "Vzz_axis": "at 35° to its shortest bond (to O)", "isotope": "209Bi", "quadrupole_coupling_size_MHz": 499, "highest_NQR_line_MHz": 82.9}, "Cu1": {"Vzz_1e21_V_per_m2": -18.3, "asymmetry": 0.12, "isotope": "63Cu", "quadrupole_coupling_size_MHz": 97.3, "highest_NQR_line_MHz": 48.8}, "Cu2": {"Vzz_1e21_V_per_m2": -13.7, "asymmetry": 0.1, "isotope": "63Cu", "quadrupole_coupling_size_MHz": 73.0, "highest_NQR_line_MHz": 36.5}, "P": {"Vzz_1e21_V_per_m2": -2.48, "asymmetry": 0.43}, "O1": {"Vzz_1e21_V_per_m2": 7.96, "asymmetry": 0.7, "isotope": "17O", "quadrupole_coupling_size_MHz": 4.93, "highest_NQR_line_MHz": 1.37}, "O2": {"Vzz_1e21_V_per_m2": 7.65, "asymmetry": 0.2, "isotope": "17O", "quadrupole_coupling_size_MHz": 4.73, "highest_NQR_line_MHz": 1.41}, "O3": {"Vzz_1e21_V_per_m2": -2.73, "asymmetry": 0.24, "isotope": "17O", "quadrupole_coupling_size_MHz": 1.69, "highest_NQR_line_MHz": 0.501}, "O4": {"Vzz_1e21_V_per_m2": 9.48, "asymmetry": 0.74, "isotope": "17O", "quadrupole_coupling_size_MHz": 5.87, "highest_NQR_line_MHz": 1.62}}}, "structure": {"cell": {"a": 11.819, "b": 5.17, "c": 7.818}, "sites": [["Bi", "4c", 0.1089, 0.25, 0.0247], ["Cu", "4c", 0.4116, 0.25, 0.1851], ["Cu", "4c", 0.4307, 0.25, 0.8175], ["P", "4c", 0.1977, 0.25, 0.4622], ["O", "4c", 0.2333, 0.25, 0.2739], ["O", "4c", 0.3002, 0.25, 0.579], ["O", "8d", 0.0059, 0.5039, 0.8235], ["O", "8d", 0.1239, 0.0031, 0.4933]], "relaxed_in": "r²SCAN+U (U = 3 eV on Cu)", "starting_structure": "a measured one from the Crystallography Open Database"}, "ground_state": {"method": "r²SCAN+U", "program": "dft", "energy_above_hull_meV_per_atom": 12, "magnetic_order": "antiferromagnetic"}, "notes_on_the_results": {"notes": ["By Löwdin's projections, Bi's p orbital along the axis of Vzz holds 0.62 electrons, and the two across it 0.50 each on average. These counts move charge from anions to cations, so they compare only between sites with like neighbours, and to about 0.03 electron. In our tests an imbalance of under 0.2 electron followed the gradient poorly.", "The gradients are those of the magnetic state, whose order, uneven filling of the orbitals or slight distortion can give a site a gradient or an asymmetry that the structure's symmetry forbids. Where it makes a site's atoms differ, the largest is given. Vzz runs from −2.73 to −2.35 at O3. An NQR line leaves out the hyperfine field of that order, which would split it.", "The remaining notes are on the crystal's structure and ground state.", "In its magnetic order, a distortion shifts atoms by up to 0.01 Å, which is averaged out in the structure that is given.", "The electrons with a U may settle in several states, and this is the lowest that a search found in this cell."]}, "run_times": {"this_property": ["r²SCAN+U single point with electric field gradients (80 atoms, 48 k-points, spin-polarised, 800 eV cutoff): 3.2 min on 32 vCPUs (AMD EPYC).", "r²SCAN+U single point (80 atoms, 48 k-points, spin-polarised): 3.8 min on 16 vCPUs (AMD EPYC).", "Together these used 2.7 vCPU-hours."]}}